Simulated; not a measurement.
{"formula": "AgGe2Te4", "space_group": "P-42m", "property": "relaxed structure and formation energy", "method": {"name": "r²SCAN+rVV10", "program": "dft"}, "notes": ["A learned potential took the relaxation's first steps, and DFT finished it. No distortion of lower symmetry was looked for, except any that an order of spins or orbitals brings, so the crystal may be unstable against one.", "The values with spin–orbit coupling rest on a further run, with no atom moved. All the others leave it out.", "The hull is built from a list of measured and predicted phases of these elements, in the same method. Most of those were relaxed by a learned potential and then loosely by DFT, which in a few left the potential's cell as it was.", "In our tests the cohesive energies of 22 transition metals missed by 0.4 eV per atom on average, and a compound carries its elements' errors in proportion.", "The states at the Fermi level are averaged over about 0.1 eV.", "The formation energy is relative to fcc Ag, diamond Ge and trigonal Te.", "Our list of phases has no other structure of this formula, so none was compared."], "caution": "Some of these results are doubtful; see the notes after them.", "values": {"formation_energy_eV_per_atom": 0.024, "energy_above_hull_meV_per_atom": 81, "cohesive_energy_eV_per_atom": 3.02, "band_gap_eV": 0.0, "states_at_fermi_level_per_eV_per_atom": 0.42, "unenhanced_sommerfeld_coefficient_mJ_per_K2_per_mol_of_atoms": 0.98, "density_g_per_cm3": 5.74, "volume_Å3_per_atom": 31.53, "magnetic_order": "none", "formation_energy_with_spin_orbit_eV_per_atom": 0.027, "band_gap_with_spin_orbit_eV": 0.0, "states_at_fermi_level_with_spin_orbit_per_eV_per_atom": 0.44, "dimensions_of_bonding": 3, "is_polar": false, "nearest_neighbours_Å": {"Ge–Te": 2.69, "Ag–Te": 2.72}, "neighbours": {"Ag": "4 Te at 2.72 Å [AgTe₄ tetrahedron, angles 106 to 118°]", "Ge": "4 Te at 2.69 Å [GeTe₄ tetrahedron, angles 104 to 119°]", "Te": "2 Ge at 2.69 Å and 1 Ag at 2.72 Å"}, "lowest_mixture_of_other_formulas": [{"formula": "GeTe", "space_group": "R-3m", "share_of_atoms": 0.536, "formation_energy_eV_per_atom": -0.069, "structure_is_from": "Alexandria"}, {"formula": "Ag8GeTe6", "space_group": "Pna2_1", "share_of_atoms": 0.268, "formation_energy_eV_per_atom": -0.076, "structure_is_by_analogy": true}, {"formula": "Te", "share_of_atoms": 0.196}], "energy_above_that_mixture_meV_per_atom": 81}, "structure": {"cell": {"a": 6.028, "c": 6.074}, "sites": [["Ag", "1a", 0, 0, 0], ["Ge", "2f", 0.5, 0, 0.5], ["Te", "4n", 0.2732, 0.2732, 0.2323]], "relaxed_in": "r²SCAN+rVV10", "before_relaxation": {"source": "a calculated one from the Alexandria database", "space_group": "P-42m", "cell": {"a": 6.151, "c": 6.133}, "sites": [["Ag", "1a", 0, 0, 0], ["Ge", "2f", 0.5, 0, 0.5], ["Te", "4n", 0.2721, 0.2721, 0.2346]]}}, "notes_on_the_results": {"notes": ["In a separate calculation of its elastic constants at 0 K, a strain lowered the structure's energy, so it came out mechanically unstable. These values are for it undistorted.", "Through its 4 Te, Ag shares corners with 8 Ge. Through its 4 Te, Ge shares corners with 4 Ag and 4 Ge (Ge–Te–Ge 105°).", "No lower state came from starting with parallel or opposed spins."], "on_the_method": {"known_error": "On compounds with a large volume per atom in our tests, it missed measured formation enthalpies by 0.06 eV per atom and volumes by 1.7% on average. Its competing phases and elements may have used any of our builds. Put on one zero, their energies agreed within 0.13 meV per atom in nine of ten, but about one magnetic run in fifty ended in another state."}}, "run_times": {"relaxation_and_ground_state": ["The learned potential PET-MAD, first guess at the structure, which DFT may not use (7 atoms): 14 s on 4 vCPUs (AMD EPYC).", "r²SCAN+rVV10 single point, 9 runs: from 9 s (7 atoms, 128 k-points, light settings) to 33 s (14 atoms, 64 k-points, spin-polarised, light settings) on 4 vCPUs (AMD EPYC), summing to 2.7 min.", "r²SCAN+rVV10 single point, 2 runs (14 atoms, spin-polarised, light settings): 13 s (4×4×4 k-mesh) and 17 s (64 k-points) on 16 vCPUs (AMD EPYC).", "r²SCAN+rVV10 relaxation (7 atoms, 180 k-points, 5 steps): 10 s on 16 vCPUs (AMD EPYC).", "r²SCAN+rVV10 single point with band energies (7 atoms, 200 k-points, bands at 113 k-points): 11 s on 16 vCPUs (AMD EPYC).", "r²SCAN+rVV10 single point with density of states (7 atoms, 5×5×5 k-mesh, 10×10×10 k-mesh for the density of states): 10 s on 16 vCPUs (AMD EPYC).", "r²SCAN+rVV10+SOC single point with density of states (7 atoms, 5×5×5 k-mesh, 10×10×10 k-mesh for the density of states): 28 s on 16 vCPUs (AMD EPYC).", "Together these used 35 vCPU-minutes."]}}